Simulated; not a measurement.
{"formula": "LaAgMo2O8", "space_group": "I-4", "property": "band gap", "method": {"name": "HSE06, without phonons or spin–orbit coupling, but for the values that name the coupling", "program": "dft"}, "notes": ["HSE06's band edges were sought on its k-mesh, at points where the ground state's bands lie at or near their edges, and where its own levels pointed to a narrower gap. So a place that symmetry doesn't fix is usually taken from those bands, and is only rough.", "The change that spin–orbit coupling makes to the gap is from HSE06 made self-consistent with it.", "Coordinates of k are in the reciprocal axes of the conventional cell."], "structure": {"cell": {"a": 5.372, "c": 11.588}, "sites": [["Ag", "2a", 0, 0, 0], ["La", "2c", 0, 0.5, 0.25], ["Mo", "2b", 0, 0, 0.5], ["Mo", "2d", 0, 0.5, 0.75], ["O", "8g", 0.1407, 0.2336, 0.4133], ["O", "8g", 0.1482, 0.7372, 0.832]], "relaxed_in": "r²SCAN", "starting_structure": "a calculated one from the Alexandria database"}, "values": {"band_gap_eV": 4.01, "gap_type": "indirect", "valence_top_at": "near k = (0.12, 0.14, 1)", "conduction_bottom_at": "near k = (0, 0, 0.58)", "least_direct_gap_eV": 4.07, "least_direct_gap_at": "near k = (0.04, 0.02, 0.83)", "band_gap_with_spin_orbit_eV": 3.87, "least_direct_gap_with_spin_orbit_eV": 3.91}, "ground_state": {"method": "r²SCAN", "program": "dft", "energy_above_hull_meV_per_atom": 0, "band_gap_eV": 2.82, "magnetic_order": "none"}, "notes_on_the_results": {"on_the_method": {"known_error": "In our tests on 35 oxides of early transition metals to which it gave over 4 eV, HSE06's gap was always wider than the measured one, mostly an edge of absorption, by 1.0 eV on average."}}, "run_times": {"this_property": ["HSE06 single point with band energies (12 atoms, 75 k-points, bands at 7 k-points): 35 s on 16 vCPUs (AMD EPYC).", "r²SCAN+SOC single point with band energies (12 atoms, 32 k-points, with a search for the band edges over many further k-points): 20 s on 16 vCPUs (AMD EPYC).", "HSE06+SOC single point with band energies (12 atoms, 75 k-points, bands at 4 k-points): 4.4 min on 16 vCPUs (AMD EPYC).", "Together these used 85 vCPU-minutes."]}}